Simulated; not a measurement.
{"step": "C2H5* → CH3CH* + H*", "face": "Rh(211)", "about": "Part of a network of reactions for the thermal atomic layer deposition of Rh on itself. The slab was cut from the crystal at rev-vdW-DF2's lattice (a = 3.811 Å), and is 8.4 Å thick, with its lowest 50% of atoms held. It has (111) terraces three atoms wide, between (100) steps. In rev-vdW-DF2's tests of this slab with Cl, CO and an adatom, a finer k-mesh than the energies' moved an energy of adsorption by up to 0.02 eV (1.3%), a wider cell (where the site was the same) by 0.006 eV (0.4%), and more held layers by 0.03 eV (1.7%), where the percentages are of those energies' mean size. The clean slab has no moment in rev-vdW-DF2, but r²SCAN+rVV10 has a magnetic state that is 2 meV an atom lower, which isn't used.", "method": "Plane-wave PAW DFT in our DFT code. rev-vdW-DF2 made the structures and vibrations, from starts that learned potentials proposed, and r²SCAN+rVV10, optB88-vdW and RPBE are single points on those structures. optB88-vdW is close kin to rev-vdW-DF2, so their agreement shows little, and RPBE has no dispersion, so it binds large fragments too weakly. A star marks what is adsorbed. Each fragment is alone in its cell on a clean face, where a film that grows is crowded and rough. Energies are electronic, with no zero-point energy unless they say so. The slab is Rh72, with its lowest 36 atoms held, in a cell of 1.07 nm² by 25 Å, with a dipole correction. Its k-mesh is 2×2 shifted for structures and 3×3 for energies, which are extrapolated from a Gaussian smearing of 0.2 eV. Each energy had a search for lower electronic states. rev-vdW-DF2's also tested for a magnet, and the other methods have spin only where it found one. Wavenumbers are with the slab held still, so by the reduced mass the stretch of a bond to one of its atoms is too low, by up to about half where that atom is much the lighter. Reactants and products are each at their lowest found, and apart, from runs that aren't among those timed here. Atoms count as bonded within 1.22 times the sum of their covalent radii plus 0.1 Å, and hollows of different stacking aren't told apart.", "search": "The learned potential PET-MAD began 18 scans and 40 guesses with the bonds half made, and refined the lowest, which it also tried at 24 other places. Another learned potential climbed from 32 copies of the lowest tops. DFT tried 3 of the lowest paths, and a lower one may exist. Moves between sites and conformers are taken to be faster than the step. One calculator jumped between all these structures, which is the likely cause of any warning on its trajectory's energy.", "known_errors": ["Against 15 barriers of small molecules on Ru, Rh, Ir and NiAl, derived from measurements (three are those of functionals that match molecular beams, one of them RPBE), the mean absolute error was 0.41 eV (46% of the mean size) in rev-vdW-DF2, 0.50 (55%) in r²SCAN+rVV10, 0.35 (39%) in optB88-vdW and 0.16 (18%) in RPBE. On average rev-vdW-DF2 put the 7 from the gas 0.56 eV (77%) too low, the 5 splittings on the surface 0.29 eV (31%) too low and the 3 recombinations 0.28 eV (22%) too high. In rev-vdW-DF2, 29 differences between them of over 0.2 eV (0.87 on average) were 58% off, and 86% had the right sign. So rev-vdW-DF2 missed our pass mark (0.2 eV and 25%, with differences under 50% off and 85% right in sign). RPBE met it. Trends between faces are barely tested. No measured case had a halogen, a precursor or a large ligand, or was on Mo or a silicide.", "A random 162 steps were searched again on PET-MAD alone, about three times as hard and from another seed. In rev-vdW-DF2 its top was over 0.1 eV lower (about 14% of a typical barrier) in 24, and that much higher in 11. Only 10 of the lower ones were converged saddles that lead to the products, and those were at most 0.5 eV lower.", "As a test of the program alone, VASP made r²SCAN+rVV10 single points on the same structures for 1099 steps of smaller fragments without spin. Its barriers differed from our DFT code's by a mean 0.004 eV (0.6% of their mean size), and by at most 0.03."], "outcome": "The top is a saddle that was converged on DFT's forces, with a negative curvature along its mode. DFT relaxations from its two sides gave the structures before and after it. Those could stop at 0.05 eV/Å, so either may be a shelf and no true minimum.", "top_above_the_reactants_eV": {"rev-vdW-DF2": 0.31, "r²SCAN+rVV10": 0.32, "optB88-vdW": 0.34, "RPBE": 0.33, "range": "0.03 eV, 9% of their mean size (0.03 eV without RPBE)"}, "reaction_energy_eV": {"rev-vdW-DF2": -0.2, "r²SCAN+rVV10": -0.23, "optB88-vdW": -0.19, "RPBE": -0.16, "range": "0.07 eV, 36% of their mean size (0.04 eV without RPBE)", "signs": "agree"}, "rates": {"about": "By transition-state theory, at kT/h over the highest in free energy of the top and the two sides, with no tunnelling, diffusion or count of equivalent paths. Where two fragments meet, a constant is per site, and is to be multiplied by both coverages. The adsorbate's atoms vibrate harmonically on a rigid slab, with imaginary modes and those under 50 cm⁻¹ raised to that, which understates the entropy of what is loosely bound.", "°C": [200, 300, 400], "forward": {"rev-vdW-DF2_zero_point_change_to_the_top_eV": -0.11, "rev-vdW-DF2_prefactor_over_the_top_at_300_°C_per_s": "6.4e+12", "log10_rate_constant_per_s": {"rev-vdW-DF2": [10.6, 11.0, 11.3], "r²SCAN+rVV10": [10.5, 10.9, 11.3], "optB88-vdW": [10.3, 10.8, 11.1], "RPBE": [10.4, 10.8, 11.2], "range": [0.3, 0.2, 0.2], "range_without_RPBE": [0.3, 0.2, 0.2]}}, "backward": {"rev-vdW-DF2_zero_point_change_to_the_top_eV": 0.01, "rev-vdW-DF2_prefactor_over_the_top_at_300_°C_per_s": "8.0e+12", "log10_rate_constant_per_s": {"rev-vdW-DF2": [7.3, 8.3, 9.0], "r²SCAN+rVV10": [6.9, 8.0, 8.7], "optB88-vdW": [7.1, 8.2, 8.9], "RPBE": [7.5, 8.4, 9.1], "range": [0.6, 0.4, 0.4], "range_without_RPBE": [0.4, 0.3, 0.3]}}}, "in_rev-vdW-DF2": {"apart": {"C2H5*": "C to 2 Rh; H to 1 Rh", "CH3CH*": "C to 2 Rh", "H*": "H to 2 Rh"}, "along_the_path": {"before": {"eV_against_the_top_on_the_structures_mesh": -0.31, "parting_C1–H3_Å": 1.17, "bonded": "C to 2 Rh; H to 1 Rh"}, "top": {"eV_against_the_top_on_the_structures_mesh": 0.0, "parting_C1–H3_Å": 1.63, "bonded": "C to 2 Rh; H to 1 Rh"}, "after": {"eV_against_the_top_on_the_structures_mesh": -0.55, "parting_C1–H3_Å": 2.77, "bonded": "C to 2 Rh; H to 2 Rh"}}, "at_the_top": {"bonds_to_the_slab_Å": {"C1–Rh(s)": [2.06, 2.09], "H3–Rh(s)": [1.62]}, "own_bonds_Å": {"C1–H2": 1.1, "C1–C4": 1.51, "C4–H5": 1.1, "C4–H6": 1.1, "C4–H7": 1.1}, "bader_charge_e": -0.13, "bader_charges_e": {"C1": -0.21, "H2": 0.04, "H3": -0.03, "C4": 0.02, "H5": 0.02, "H6": 0.01, "H7": 0.02}, "work_function_eV": {"clean": 5.15, "with_it": 4.8}, "d_band_centre_of_the_bonded_atoms_when_clean_eV": -1.6, "largest_move_of_a_slab_atom_Å": 0.1, "wavenumbers_cm-1": "770i 60 112 174 224 304 460 484 866 931 976 1020 1203 1339 1406 1413 1893 2906 2920 2962 2992", "structure_Å": "C1 0.00 0.00 1.65; H2 -0.68 -0.55 2.32; H3 1.09 -1.21 1.69; C4 0.75 1.11 2.35; H5 0.03 1.86 2.72; H6 1.29 0.72 3.23; H7 1.47 1.62 1.70; Rh(s) -1.18 0.57 0.06; Rh(s) 0.89 -1.08 0.09"}}, "run_times": ["a search for a fragment's poses with the learned potential PET-MAD (79 atoms): 133 s on 16 vCPUs (AMD EPYC).", "a search for a step's saddles with the learned potential PET-MAD (79 atoms): 691 s on 16 vCPUs (AMD EPYC).", "rev-vdW-DF2 search for a saddle and its ends in our DFT code, with the learned potential PET-MAD choosing the steps (79 atoms): 824 s on 16 vCPUs (AMD EPYC).", "rev-vdW-DF2 relaxation of a slab in our DFT code (72 atoms): 34 s on 16 vCPUs (AMD EPYC).", "rev-vdW-DF2 single point on a slab in our DFT code, with a search for lower electronic states, 3 runs (72 to 79 atoms): 25 to 363 s each on 16 vCPUs (AMD EPYC).", "r²SCAN+rVV10 single point on a slab in our DFT code, with a search for lower electronic states, 2 runs (72 to 79 atoms): 122 to 205 s each on 16 vCPUs (AMD EPYC).", "optB88-vdW single point on a slab in our DFT code, with a search for lower electronic states, 2 runs (72 to 79 atoms): 38 to 135 s each on 16 vCPUs (AMD EPYC, Intel Xeon).", "RPBE single point on a slab in our DFT code, with a search for lower electronic states, 2 runs (72 to 79 atoms): 29 to 51 s each on 16 vCPUs (AMD EPYC).", "searches for saddles and their ends with a learned potential, and not DFT (79 atoms): 21 s on one shared H100.", "rev-vdW-DF2 force constants of an adsorbate by finite differences in our DFT code, 2 runs (79 atoms): 367 to 538 s each on 16 vCPUs (Intel Xeon)."]}